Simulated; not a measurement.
{"formula": "Cu2ZrSi", "space_group": "Cmcm", "property": "relaxed structure and formation energy", "method": {"name": "r²SCAN", "program": "dft", "known_error": "On alloys and other crystals with few anions or none in our tests, it missed measured formation enthalpies by 0.05 eV per atom and volumes by 1.5% on average. Its competing phases and elements may have used any of our builds. Put on one zero, their energies agreed within 0.13 meV per atom in nine of ten, but about one magnetic run in fifty ended in another state."}, "notes": ["A learned potential took the relaxation's first steps, and DFT finished it. No distortion of lower symmetry was looked for, except any that an order of spins or orbitals brings, so the crystal may be unstable against one.", "The hull is built from a list of measured and predicted phases of these elements, in the same method. Most of those were relaxed by a learned potential and then loosely by DFT, which in a few left the potential's cell as it was.", "In our tests the cohesive energies of 22 transition metals missed by 0.4 eV per atom on average, and a compound carries its elements' errors in proportion.", "The states at the Fermi level are averaged over about 0.1 eV.", "The formation energy is relative to fcc Cu, ω-Zr (lower in r²SCAN than its usual form) and diamond Si.", "Our list of phases has no other structure of this formula, so none was compared."], "structure": {"cell": {"a": 3.938, "b": 9.434, "c": 6.249}, "sites": [["Cu", "8f", 0, 0.129, 0.0544], ["Zr", "4c", 0, 0.4166, 0.25], ["Si", "4c", 0, 0.7044, 0.25]], "relaxed_in": "r²SCAN", "before_relaxation": {"source": "a calculated one from the Alexandria database", "space_group": "Cmcm", "cell": {"a": 3.966, "b": 9.481, "c": 6.321}, "sites": [["Cu", "8f", 0, 0.1291, 0.0544], ["Zr", "4c", 0, 0.4174, 0.25], ["Si", "4c", 0, 0.7051, 0.25]]}}, "values": {"formation_energy_eV_per_atom": -0.451, "energy_above_hull_meV_per_atom": 81, "cohesive_energy_eV_per_atom": 4.99, "band_gap_eV": 0.0, "states_at_fermi_level_per_eV_per_atom": 0.33, "unenhanced_sommerfeld_coefficient_mJ_per_K2_per_mol_of_atoms": 0.78, "density_g_per_cm3": 7.05, "volume_Å3_per_atom": 14.51, "magnetic_order": "none", "dimensions_of_bonding": 3, "is_polar": false, "nearest_neighbours_Å": {"Cu–Si": 2.42, "Zr–Si": 2.72}, "neighbours": {"Cu": "3 Si (2 at 2.42 and 1 at 2.47 Å), 2 Cu at 2.44 and 2.53 Å and 5 Zr (2 at 2.77, 1 at 2.98 and 2 at 3.06 Å)", "Zr": "3 Si (1 at 2.72 and 2 at 2.81 Å), 10 Cu (4 at 2.77, 2 at 2.98 and 4 at 3.06 Å) and 2 Zr at 3.50 Å [2 more Si at 3.33 Å]", "Si": "6 Cu (4 at 2.42 and 2 at 2.47 Å) and 3 Zr (1 at 2.72 and 2 at 2.81 Å)"}, "shortest_distances_of_other_pairs_Å": {"Si–Si": 3.79}, "lowest_mixture_of_other_formulas": [{"formula": "ZrCuSi", "space_group": "Pnma", "share_of_atoms": 0.75, "formation_energy_eV_per_atom": -0.709, "structure_is_from": "the Materials Project"}, {"formula": "Cu", "share_of_atoms": 0.25}], "energy_above_that_mixture_meV_per_atom": 81}, "notes_on_the_results": {"notes": ["No lower state came from starting with parallel spins."]}, "run_times": {"relaxation_and_ground_state": ["The learned potential PET-MAD, first guess at the structure, which DFT may not use (8 atoms): 10 s on 4 vCPUs (AMD EPYC).", "r²SCAN single point, 5 runs (8 atoms): from 9 s (300 k-points, spin-polarised, light settings) to 32 s (800 k-points) on 4 vCPUs, summing to 84 s.", "r²SCAN relaxation, 2 runs (8 atoms): 11 s (320 k-points, 5 steps) and 16 s (800 k-points, 4 steps) on 16 vCPUs (Intel Xeon).", "r²SCAN single point with band energies (8 atoms, 480 k-points, bands at 330 k-points): 14 s on 16 vCPUs (Intel Xeon).", "Together these used 17 vCPU-minutes."]}}